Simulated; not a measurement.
{"material": "Si₀.₅₉₃₇₅Ge₀.₃₇₅Sn₀.₀₃₁₂₅/Si₀.₅Ge₀.₅ on Si₀.₅Ge₀.₅(001)", "family": "junctions of silicon, germanium and tin", "design": {"substrate": "Si0.5Ge0.5", "face": "001", "first": "Si0.59375Ge0.375Sn0.03125", "second": "Si0.5Ge0.5"}, "junction": "Si₀.₅₉₃₇₅Ge₀.₃₇₅Sn₀.₀₃₁₂₅/Si₀.₅Ge₀.₅ on Si₀.₅Ge₀.₅(001)", "substrate": "Si0.5Ge0.5", "face": "001", "method": "VASP. Each layer is strained to the substrate's lattice and relaxed in r²SCAN+rVV10. Its band edges are HSE06's, plus the shift that spin–orbit coupling gives the valence edge in r²SCAN. A superlattice of the two, relaxed in r²SCAN, lines them up. An alloy's conduction edge is the centre of its lowest unfolded valley. Its valence edge comes from the centre of its cell's three top levels, split again by the standard three-band formula, with its parents' calculated splitting under this strain and the cell's own strength of spin–orbit coupling.", "check_against_measurements": {"summary": "Against 19 measured junctions on (001), the barrier for holes missed by 0.10 eV on average, which passed narrowly. Most were measured by only one laboratory each, 17 have pure silicon as one side, and only three differ in tin, by up to 10%. The four barriers for electrons all join silicon to alloys with at most 35% germanium, so those in germanium-rich or tin alloys are unchecked, as are junctions of germanium with its tin alloys, the (110) face and the gaps.", "properties": {"barrier for holes": {"bar": "met", "least_change_taken_as_resolved": "0.2 eV"}, "barrier for electrons": {"bar": "missed, with only four measured junctions against the six needed, though those were 0.05 eV off on average", "least_change_taken_as_resolved": "0.2 eV"}}}, "limits": "The atoms are at rest and the interfaces abrupt. Each layer is taken as coherent and uniform, whether or not it could be grown so. This method's gaps are mostly too small, by up to about 0.3 eV in cubic III–V compounds, 0.5 in cubic II–VI ones and 0.9 in ZnO, so it can close a narrow gap that is really open. Against the centre of the top levels in cells of 256 atoms, in r²SCAN without spin–orbit coupling, an alloy's valence edge was mostly within 0.04 eV, but up to 0.12 too low in alloys of very unlike anions, whose highest, partly localised level lay up to 0.18 above it. The small cell also mixes the valleys, so the conduction edge can lie 0.3 eV above the cell's lowest level, and is then uncertain by about 0.1.", "definition": "A barrier is the step in energy that a carrier meets in passing from the first layer into the second, as the mean of the superlattice's two interfaces. For electrons it is the second layer's conduction edge less the first's, and for holes the first layer's valence edge less the second's.", "barriers_eV": {"HSE06": {"electrons": 0.055, "holes": -0.013}, "HSE06 with spin–orbit coupling": {"electrons": 0.055, "holes": -0.011}}, "alignment_as_calculated": "of type II, with electrons in the first layer and holes in the second, whose edges lie 0.91 eV apart, though its smaller barrier is near enough to zero for the method's error to change the type", "first_layer": {"material": "Si0.59375Ge0.375Sn0.03125", "cell": "one special quasirandom structure of 32 atoms", "unstrained_a_by_Vegards_law_A": 5.548, "mean_strain_in_plane_percent": -0.13, "strain_along_growth_axis_percent": -0.13, "mean_tensile_stress_in_plane_GPa": 0.0, "mean_bond_lengths_A": {"Ge–Ge": 2.438, "Ge–Sn": 2.56, "Si–Ge": 2.401, "Si–Si": 2.36, "Si–Sn": 2.525}, "band_gap_eV": {"HSE06": 0.985, "HSE06 with spin–orbit coupling": 0.924}, "HSE06_valleys_above_conduction_edge_eV": {"Δ": [0.05, 0.05, 0.0], "X": [0.14, 0.19, 0.11], "L": [0.55, 0.53, 0.55, 0.53], "Γ": [1.69]}, "splitting_of_top_two_valence_bands_from_its_parents_under_this_strain_eV": 0.012, "small_cells_own_highest_level_above_the_valence_edge_eV": 0.026, "structure_before_relaxing": {"cell_A": [[7.836, 0.0, 0.0], [0.0, 7.836, 0.0], [0.0, 0.0, 11.109]], "symbols": ["Si", "Si", "Ge", "Ge", "Ge", "Ge", "Sn", "Ge", "Si", "Si", "Ge", "Si", "Si", "Si", "Ge", "Si", "Ge", "Si", "Si", "Ge", "Ge", "Si", "Si", "Si", "Si", "Si", "Si", "Si", "Ge", "Ge", "Si", "Si"], "positions_A": [[0.0, 0.0, 0.694], [1.959, 0.0, 2.083], [1.959, 1.959, 3.472], [0.0, 1.959, 4.86], [0.0, 0.0, 6.249], [1.959, 0.0, 7.638], [1.959, 1.959, 9.026], [0.0, 1.959, 10.415], [0.0, 3.918, 0.694], [1.959, 3.918, 2.083], [1.959, 5.877, 3.472], [0.0, 5.877, 4.86], [0.0, 3.918, 6.249], [1.959, 3.918, 7.638], [1.959, 5.877, 9.026], [0.0, 5.877, 10.415], [3.918, 0.0, 0.694], [5.877, 0.0, 2.083], [5.877, 1.959, 3.472], [3.918, 1.959, 4.86], [3.918, 0.0, 6.249], [5.877, 0.0, 7.638], [5.877, 1.959, 9.026], [3.918, 1.959, 10.415], [3.918, 3.918, 0.694], [5.877, 3.918, 2.083], [5.877, 5.877, 3.472], [3.918, 5.877, 4.86], [3.918, 3.918, 6.249], [5.877, 3.918, 7.638], [5.877, 5.877, 9.026], [3.918, 5.877, 10.415]]}, "structure_after_relaxing": {"cell_A": [[7.836, 0.0, 0.0], [0.0, 7.836, 0.0], [0.0, 0.0, 11.081]], "symbols": ["Si", "Si", "Ge", "Ge", "Ge", "Ge", "Sn", "Ge", "Si", "Si", "Ge", "Si", "Si", "Si", "Ge", "Si", "Ge", "Si", "Si", "Ge", "Ge", "Si", "Si", "Si", "Si", "Si", "Si", "Si", "Ge", "Ge", "Si", "Si"], "positions_A": [[-0.023, -0.045, 0.737], [1.936, -0.013, 2.048], [1.95, 1.962, 3.401], [-0.03, 1.99, 4.837], [-0.06, -0.041, 6.212], [1.962, -0.098, 7.545], [1.973, 1.992, 9.01], [-0.114, 1.954, 10.505], [-0.03, 3.958, 0.734], [1.964, 3.93, 2.022], [1.955, 5.874, 3.452], [-0.048, 5.851, 4.814], [-0.011, 3.963, 6.208], [1.93, 4.022, 7.515], [1.951, 5.843, 9.042], [-0.031, 5.875, 10.426], [3.945, -0.021, 0.716], [5.904, -0.024, 2.119], [5.886, 1.97, 3.407], [3.948, 1.96, 4.808], [3.978, -0.045, 6.206], [5.874, -0.012, 7.683], [5.861, 1.942, 9.027], [4.033, 1.986, 10.477], [3.954, 3.936, 0.714], [5.877, 3.944, 2.092], [5.881, 5.867, 3.449], [3.963, 5.878, 4.788], [3.924, 3.966, 6.203], [5.903, 3.929, 7.656], [5.883, 5.893, 9.049], [3.947, 5.848, 10.399]]}}, "second_layer": {"material": "Si0.5Ge0.5", "cell": "one special quasirandom structure of 32 atoms", "unstrained_a_by_Vegards_law_A": 5.541, "mean_strain_in_plane_percent": 0.0, "strain_along_growth_axis_percent": -0.26, "mean_tensile_stress_in_plane_GPa": 0.2, "mean_bond_lengths_A": {"Ge–Ge": 2.439, "Si–Ge": 2.396, "Si–Si": 2.359}, "band_gap_eV": {"HSE06": 1.027, "HSE06 with spin–orbit coupling": 0.968}, "HSE06_valleys_above_conduction_edge_eV": {"Δ": [0.06, 0.06, 0.0], "X": [0.2, 0.2, 0.13], "L": [0.46, 0.46, 0.46, 0.46], "Γ": [1.49]}, "splitting_of_top_two_valence_bands_from_its_parents_under_this_strain_eV": 0.0, "small_cells_own_highest_level_above_the_valence_edge_eV": 0.003, "structure_before_relaxing": {"cell_A": [[7.836, 0.0, 0.0], [0.0, 7.836, 0.0], [0.0, 0.0, 11.082]], "symbols": ["Ge", "Si", "Ge", "Ge", "Ge", "Ge", "Si", "Ge", "Si", "Si", "Si", "Ge", "Si", "Ge", "Ge", "Ge", "Ge", "Si", "Si", "Si", "Ge", "Ge", "Ge", "Si", "Si", "Si", "Ge", "Si", "Si", "Ge", "Si", "Si"], "positions_A": [[0.0, 0.0, 0.693], [1.959, 0.0, 2.078], [1.959, 1.959, 3.463], [0.0, 1.959, 4.848], [0.0, 0.0, 6.234], [1.959, 0.0, 7.619], [1.959, 1.959, 9.004], [0.0, 1.959, 10.389], [0.0, 3.918, 0.693], [1.959, 3.918, 2.078], [1.959, 5.877, 3.463], [0.0, 5.877, 4.848], [0.0, 3.918, 6.234], [1.959, 3.918, 7.619], [1.959, 5.877, 9.004], [0.0, 5.877, 10.389], [3.918, 0.0, 0.693], [5.877, 0.0, 2.078], [5.877, 1.959, 3.463], [3.918, 1.959, 4.848], [3.918, 0.0, 6.234], [5.877, 0.0, 7.619], [5.877, 1.959, 9.004], [3.918, 1.959, 10.389], [3.918, 3.918, 0.693], [5.877, 3.918, 2.078], [5.877, 5.877, 3.463], [3.918, 5.877, 4.848], [3.918, 3.918, 6.234], [5.877, 3.918, 7.619], [5.877, 5.877, 9.004], [3.918, 5.877, 10.389]]}, "structure_after_relaxing": {"cell_A": [[7.836, 0.0, 0.0], [0.0, 7.836, 0.0], [0.0, 0.0, 11.053]], "symbols": ["Ge", "Si", "Ge", "Ge", "Ge", "Ge", "Si", "Ge", "Si", "Si", "Si", "Ge", "Si", "Ge", "Ge", "Ge", "Ge", "Si", "Si", "Si", "Ge", "Ge", "Ge", "Si", "Si", "Si", "Ge", "Si", "Si", "Ge", "Si", "Si"], "positions_A": [[0.0, -0.0, 0.748], [1.976, -0.028, 2.099], [1.989, 1.974, 3.428], [-0.031, 1.99, 4.814], [-0.0, 0.0, 6.221], [1.977, 0.031, 7.628], [1.989, 1.977, 9.006], [0.031, 1.989, 10.385], [0.0, 3.918, 0.743], [1.973, 3.946, 2.046], [1.99, 5.862, 3.428], [0.031, 5.846, 4.814], [-0.0, 3.918, 6.218], [1.974, 3.888, 7.569], [1.989, 5.86, 9.006], [-0.031, 5.847, 10.385], [3.918, 0.0, 0.689], [5.86, 0.028, 2.099], [5.847, 1.974, 3.428], [3.946, 1.989, 4.813], [3.918, -0.0, 6.162], [5.859, -0.031, 7.628], [5.848, 1.976, 9.006], [3.89, 1.989, 10.383], [3.918, 3.918, 0.689], [5.863, 3.89, 2.046], [5.847, 5.862, 3.428], [3.89, 5.847, 4.813], [3.918, 3.918, 6.164], [5.862, 3.948, 7.569], [5.847, 5.859, 9.006], [3.946, 5.847, 10.383]]}}, "superlattice_before_relaxing": {"cell_A": [[7.836, 0.0, 0.0], [0.0, 7.836, 0.0], [0.0, 0.0, 33.201]], "symbols": ["Si", "Si", "Ge", "Ge", "Ge", "Ge", "Sn", "Ge", "Si", "Si", "Ge", "Si", "Si", "Si", "Ge", "Si", "Ge", "Si", "Si", "Ge", "Ge", "Si", "Si", "Si", "Si", "Si", "Si", "Si", "Ge", "Ge", "Si", "Si", "Si", "Si", "Ge", "Ge", "Si", "Si", "Ge", "Si", "Ge", "Si", "Si", "Ge", "Si", "Si", "Si", "Si", "Ge", "Si", "Ge", "Ge", "Ge", "Ge", "Si", "Ge", "Si", "Si", "Si", "Ge", "Si", "Ge", "Ge", "Ge", "Ge", "Si", "Si", "Si", "Ge", "Ge", "Ge", "Si", "Si", "Si", "Ge", "Si", "Si", "Ge", "Si", "Si", "Ge", "Si", "Ge", "Ge", "Si", "Si", "Si", "Ge", "Ge", "Si", "Si", "Si", "Si", "Si", "Ge", "Si"], "positions_A": [[7.813, 7.791, 0.737], [1.936, 7.823, 2.048], [1.95, 1.962, 3.401], [7.806, 1.99, 4.837], [7.777, 7.795, 6.212], [1.962, 7.738, 7.545], [1.973, 1.992, 9.01], [7.722, 1.954, 10.505], [7.807, 3.958, 0.734], [1.964, 3.93, 2.022], [1.955, 5.874, 3.452], [7.788, 5.851, 4.814], [7.825, 3.963, 6.208], [1.93, 4.022, 7.515], [1.951, 5.843, 9.042], [7.805, 5.875, 10.426], [3.945, 7.815, 0.716], [5.904, 7.812, 2.119], [5.886, 1.97, 3.407], [3.948, 1.96, 4.808], [3.978, 7.791, 6.206], [5.874, 7.825, 7.683], [5.861, 1.942, 9.027], [4.033, 1.986, 10.477], [3.954, 3.936, 0.714], [5.877, 3.944, 2.092], [5.881, 5.867, 3.449], [3.963, 5.878, 4.788], [3.924, 3.966, 6.203], [5.903, 3.929, 7.656], [5.883, 5.893, 9.049], [3.947, 5.848, 10.399], [7.813, 7.791, 11.819], [1.936, 7.823, 13.129], [1.95, 1.962, 14.482], [7.806, 1.99, 15.919], [7.807, 3.958, 11.815], [1.964, 3.93, 13.103], [1.955, 5.874, 14.533], [7.788, 5.851, 15.896], [3.945, 7.815, 11.797], [5.904, 7.812, 13.201], [5.886, 1.97, 14.489], [3.948, 1.96, 15.889], [3.954, 3.936, 11.795], [5.877, 3.944, 13.174], [5.881, 5.867, 14.53], [3.963, 5.878, 15.869], [0.0, 7.836, 17.37], [1.976, 7.808, 18.721], [1.989, 1.974, 20.05], [7.806, 1.99, 21.436], [7.836, 0.0, 22.843], [1.977, 0.031, 24.25], [1.989, 1.977, 25.628], [0.031, 1.989, 27.007], [0.0, 3.918, 17.365], [1.973, 3.946, 18.668], [1.99, 5.862, 20.05], [0.031, 5.846, 21.436], [0.0, 3.918, 22.84], [1.974, 3.888, 24.191], [1.989, 5.86, 25.628], [7.805, 5.847, 27.007], [3.918, 0.0, 17.311], [5.86, 0.028, 18.721], [5.847, 1.974, 20.05], [3.946, 1.989, 21.435], [3.918, 0.0, 22.784], [5.859, 7.806, 24.25], [5.848, 1.976, 25.629], [3.89, 1.989, 27.005], [3.918, 3.918, 17.311], [5.863, 3.89, 18.668], [5.847, 5.862, 20.05], [3.89, 5.847, 21.435], [3.918, 3.918, 22.786], [5.862, 3.948, 24.191], [5.847, 5.859, 25.628], [3.946, 5.847, 27.005], [0.0, 7.836, 28.423], [1.976, 7.808, 29.774], [1.989, 1.974, 31.102], [7.806, 1.99, 32.489], [0.0, 3.918, 28.417], [1.973, 3.946, 29.721], [1.99, 5.862, 31.103], [0.031, 5.846, 32.489], [3.918, 0.0, 28.364], [5.86, 0.028, 29.774], [5.847, 1.974, 31.103], [3.946, 1.989, 32.488], [3.918, 3.918, 28.364], [5.863, 3.89, 29.721], [5.847, 5.862, 31.102], [3.89, 5.847, 32.488]]}, "superlattice_after_relaxing": {"cell_A": [[7.836, 0.0, 0.0], [0.0, 7.836, 0.0], [0.0, 0.0, 33.201]], "symbols": ["Si", "Si", "Ge", "Ge", "Ge", "Ge", "Sn", "Ge", "Si", "Si", "Ge", "Si", "Si", "Si", "Ge", "Si", "Ge", "Si", "Si", "Ge", "Ge", "Si", "Si", "Si", "Si", "Si", "Si", "Si", "Ge", "Ge", "Si", "Si", "Si", "Si", "Ge", "Ge", "Si", "Si", "Ge", "Si", "Ge", "Si", "Si", "Ge", "Si", "Si", "Si", "Si", "Ge", "Si", "Ge", "Ge", "Ge", "Ge", "Si", "Ge", "Si", "Si", "Si", "Ge", "Si", "Ge", "Ge", "Ge", "Ge", "Si", "Si", "Si", "Ge", "Ge", "Ge", "Si", "Si", "Si", "Ge", "Si", "Si", "Ge", "Si", "Si", "Ge", "Si", "Ge", "Ge", "Si", "Si", "Si", "Ge", "Ge", "Si", "Si", "Si", "Si", "Si", "Ge", "Si"], "positions_A": [[7.83, 7.835, 0.708], [1.934, 7.834, 2.041], [1.952, 1.96, 3.408], [7.798, 1.992, 4.827], [7.77, 7.793, 6.201], [1.961, 7.736, 7.536], [1.973, 1.993, 9.011], [7.719, 1.951, 10.516], [7.835, 3.92, 0.715], [1.963, 3.922, 2.028], [1.951, 5.877, 3.439], [7.777, 5.851, 4.79], [7.82, 3.967, 6.197], [1.928, 4.025, 7.506], [1.949, 5.843, 9.042], [7.802, 5.876, 10.432], [3.923, 7.835, 0.681], [5.901, 7.834, 2.071], [5.881, 1.973, 3.387], [3.953, 1.96, 4.804], [3.983, 7.786, 6.196], [5.873, 7.823, 7.681], [5.862, 1.94, 9.029], [4.037, 1.985, 10.485], [3.919, 3.921, 0.68], [5.872, 3.923, 2.037], [5.881, 5.866, 3.392], [3.972, 5.879, 4.76], [3.928, 3.972, 6.193], [5.903, 3.931, 7.656], [5.883, 5.894, 9.051], [3.95, 5.847, 10.401], [7.81, 7.785, 11.837], [1.94, 7.817, 13.142], [1.953, 1.97, 14.474], [7.82, 1.988, 15.918], [7.8, 3.961, 11.824], [1.964, 3.933, 13.096], [1.96, 5.861, 14.544], [7.818, 5.848, 15.935], [3.948, 7.81, 11.807], [5.901, 7.801, 13.228], [5.885, 1.966, 14.506], [3.937, 1.983, 15.897], [3.962, 3.939, 11.804], [5.879, 3.951, 13.203], [5.879, 5.867, 14.591], [3.939, 5.852, 15.926], [-0.001, 7.811, 17.322], [1.968, 7.81, 18.695], [1.984, 1.975, 20.026], [7.804, 1.991, 21.423], [7.838, 0.002, 22.839], [1.979, 0.033, 24.251], [1.992, 1.978, 25.636], [0.033, 1.99, 27.02], [-0.003, 3.941, 17.316], [1.969, 3.945, 18.636], [1.986, 5.861, 20.027], [0.036, 5.846, 21.431], [0.001, 3.916, 22.835], [1.976, 3.885, 24.19], [1.99, 5.86, 25.634], [7.805, 5.846, 27.019], [3.921, -0.023, 17.307], [5.871, 0.016, 18.702], [5.852, 1.975, 20.02], [3.948, 1.99, 21.41], [3.918, 0.002, 22.773], [5.858, 7.806, 24.25], [5.847, 1.977, 25.636], [3.89, 1.992, 27.02], [3.923, 3.938, 17.293], [5.869, 3.903, 18.645], [5.852, 5.862, 20.045], [3.887, 5.847, 21.42], [3.918, 3.916, 22.774], [5.861, 3.948, 24.189], [5.845, 5.858, 25.634], [3.946, 5.845, 27.019], [0.001, 7.837, 28.44], [1.978, 7.806, 29.794], [1.988, 1.969, 31.128], [7.811, 1.964, 32.529], [0.001, 3.918, 28.436], [1.971, 3.949, 29.751], [1.988, 5.867, 31.138], [0.02, 5.873, 32.525], [3.918, 0.001, 28.379], [5.859, 0.032, 29.792], [5.848, 1.971, 31.136], [3.94, 1.988, 32.519], [3.917, 3.918, 28.389], [5.866, 3.887, 29.746], [5.848, 5.866, 31.119], [3.9, 5.849, 32.516]]}, "run_times": ["r²SCAN+rVV10 relaxation of a strained layer in VASP, 2 runs (32 atoms): 937 to 1,785 s each on 16 vCPUs (AMD EPYC, Intel Xeon).", "r²SCAN and HSE06 levels of a strained layer in VASP, 2 runs (32 atoms): 923 to 1,686 s each on 16 vCPUs (AMD EPYC, Intel Xeon).", "r²SCAN levels of a strained layer, without and with spin–orbit coupling, in VASP, 2 runs (32 atoms): 399 to 814 s each on 16 vCPUs (AMD EPYC).", "r²SCAN relaxation of the superlattice in VASP (96 atoms): 729 s on 60 vCPUs (Intel Xeon)."]}